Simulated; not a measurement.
{"formula": "Ba3HfIr2O9", "space_group": "P6_3/mmc", "property": "optical response and colour of a metal", "method": {"name": "r²SCAN", "program": "dft", "known_error": "In our tests on 21 metals, its reflectance near 633 nm missed the measured one by 4 percentage points in the median, but by 19 to 28 in copper, TiN and AuAl₂, and in an earlier test by 38 in VN."}, "notes": ["The spectrum is that of independent particles, without local fields or spin–orbit coupling. The free electrons' damping isn't calculated, but taken as 0.1 eV. The transitions between bands are smeared by 0.1 eV, and their lifetimes, which would smooth peaks and dips, are left out.", "A reflectance is a flat surface's at normal incidence, and the colour is that of its mirror reflection in daylight. They and ε are means over polarisations. The film is free-standing and has that mean ε, and the sunlight is AM1.5G. The sphere is far smaller than the wavelength, and a value for a range is a mean over photon energy. The dip is the lowest clear local minimum from 390 to 750 nm, and its place is only rough.", "The remaining notes are on the crystal's structure and ground state.", "The ground state's band edges weren't searched for again with spin–orbit coupling, so its gap with that may be too wide. The ground state's two gaps alone don't show whether spin–orbit coupling has inverted the bands."], "caution": "Some of these results are doubtful; see the notes after them.", "structure": {"cell": {"a": 5.799, "c": 14.275}, "sites": [["Ba", "2b", 0, 0, 0.25], ["Ba", "4f", "1/3", "2/3", 0.0935], ["Hf", "2a", 0, 0, 0], ["Ir", "4f", "1/3", "2/3", 0.6638], ["O", "6h", 0.506, 0.012, 0.25], ["O", "12k", 0.1695, 0.339, 0.5825]], "relaxed_in": "r²SCAN", "starting_structure": "a guess, made by putting other elements into another crystal's structure, and relaxing or resizing it with learned potentials"}, "values": {"unscreened_plasma_energy_of_free_electrons_eV": null, "polarisation_of_plasmon_and_onset": "none, as they are those of the mean ε", "lowest_plasmon_eV": null, "interband_onset_eV": 0.49, "reflectance_percent": {"450 nm": 13, "550 nm": 28, "633 nm": 24, "650 nm": 22}, "permittivity_at_633_nm": {"ε1": 8.5, "ε2": 3.0}, "dip_in_reflectance": {"wavelength_nm": 470, "reflectance_percent": 13}, "interband_ε2": {"0.5 eV": 1.1, "0.75 eV": 2.1, "1 eV": 3.9, "1.25 eV": 3.4, "1.5 eV": 1.5, "2 eV": 4.0, "3 eV": 0.56, "5 eV": 3.2}, "colour_CIELAB": {"L*": 59, "a*": -13, "b*": 23, "C*": 27}, "sunlight_absorbed_by_an_opaque_piece_percent": 79, "daylight_through_a_10_nm_film_percent": 70, "width_of_hyperbolic_range_eV": 0.0, "absorption_of_a_small_sphere_in_water_um2_per_um3": {"400 to 700 nm": 5.8, "700 to 1350 nm": 2.8}, "mean_interband_ε2_from_800_to_2500_nm": 2.7}, "ground_state": {"method": "r²SCAN", "program": "dft", "energy_above_hull_meV_per_atom": 0, "magnetic_order": "none"}, "notes_on_the_results": {"notes": ["In this method it is a semimetal, whose few free carriers depend on how the Fermi level is smeared. Their plasma energy comes out about 0.2 eV, which is too rough to count as a value, and the plasmon gets none either.", "Up to 8 eV, the mean ε₂ of the transitions between bands has local peaks of 4.4 at 1.0 eV, 5.3 at 2.1 eV, 7.1 at 5.6 eV and 8.2 at 7.4 eV. It first reaches 1 at 0.49 eV.", "At 633 nm, by axis, ε is 5.4 + 0.00i across c and 15 + 9.1i along c. Depending on the polarisation, it reflects 16% across c and 39% along c, a contrast of 23 points.", "Between 0.5 and 5 eV, a small sphere of it in water absorbs with its most prominent peak at 2.42 eV, where its cross-section for each volume is 29 μm² per μm³ and ε is −2.4 + 2.6i for the polarisation that absorbs most. The sphere's plasmon needs ε₁ near −3.5 and a small ε₂.", "From 2.20 eV to 2.52 eV, ε₁ is negative for one polarisation and positive for another, and that is the widest of several such stretches. But to count as hyperbolic it has to be larger in size than ε₂ in both, and no such range is 0.05 eV wide. Within that stretch it comes nearest at 2.40 eV, where ε is 6.2 + 0.25i across c and −2.9 + 3.1i along c.", "The remaining notes are on the crystal's structure and ground state.", "The ground state's bands, in r²SCAN, touch or overlap only slightly, and that functional can close a real gap."]}, "run_times": {"this_property": ["r²SCAN single point with independent-particle optics (30 atoms, 192 k-points, 333 bands, k·p interpolation between the k-points): 75 s on 16 vCPUs (AMD EPYC)."]}}